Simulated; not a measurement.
{"subject": "A step of wet etching: the Sc–N bond of ScCl₂(H₂O)–NHSc(OH)₂(H₂O), attacked in water by H₃PO₄, with 3 further water molecules", "context": "The cluster is a free molecule that stands for one site of ScN, with no lattice to hold it. A metal starts with at most four neighbours here, fewer than it has in many solids, and so may react far more easily than its film. Its levels include its uptake of water, which is taken to be fast, so they aren't like for like with a nonmetal's. It can take up only the case's own few waters, which it shares with any second metal, so it may still have too few. The etchant is met in hot phosphoric acid. Clusters and etchants are crossed systematically, so this needn't be a workable etch, and one step's rate isn't a film's etch rate.", "cluster_smiles": "[OH][Sc]([OH])(<-[OH2])[NH:2][Sc:1](<-[OH2])([Cl])[Cl]", "etchant_smiles": "[OH:3]P(O)(O)=O", "numbered_atoms": "1 is the centre, 2 leaves it, and 3 or an atom like it attacks. Protons on N, O, S and halogens are free to move, so the names are of the starting forms.", "total_charge": 0, "method": {"search": "A learned potential (OrbMol-v2), with a correction for the solvent that we fitted to DFT, searched at random for the complexes, intermediates and saddles, with protons passing directly or by way of the other molecules. It kept only paths on which the named etchant breaks the named bond, though a water may bind the centre too, and which leave the cluster's other bonds whole. So an attack by another of the molecules, on another bond or on a capping group may be faster. It also left out structures with a further bridge to a metal, which can be much lower. Most of that search ran on a quicker network that we taught to copy the potential, which then refined the lowest. A second search tried more of the waters on each metal, and other ways of sharing them and their protons, at the minima and saddles of the likelier paths, and a third did so again at those that then seemed to decide the barrier. DFT converged those that seemed clearly lower, and ωB97M-V chose among them. B3LYP-D4 binds each of a metal's ligands about 10 kJ/mol more weakly than ωB97M-V. That, and its liking for H₃O⁺, were then allowed for in choosing those forms, the paths and the side wells. All structures are closed shells, so no path by way of radicals, or of the solid's own electrons and holes, was searched.", "structures_and_vibrations": "B3LYP-D4 in PySCF, in a C-PCM continuum of water with SMD's radii (but at least 2 Å for metals), then converged the lowest candidates, followed each saddle downhill to both its ends by relaxations in short steps, and gave the vibrations, by differences of its forces. Its basis is def2-SVP on H to F, and def2-TZVP on heavier atoms without the main groups' f functions, with diffuse functions on N, chalcogens and halogens. Every structure, vibration and energy here is from DFT or beyond. ", "energies": "Final energies are single points by PySCF, in the def2-TZVPD basis with density fitting, in SMD's continuum of water at 25 °C, with SMD18's radii for Br and I and at least 2 Å for each metal. Elements past Kr have def2's scalar-relativistic core potentials, and there is no other relativity, no spin–orbit coupling and no counterpoise correction. The second continuum is C-PCM, with 1.2 times the van der Waals radii (1.32 Å for H, and at least 2.4 Å for metals) and no surface tensions. The values in a vacuum are on the same structures. There most ions with two or more negative charges don't bind their last electrons, which only the basis holds in. CCSD(T) is a composite estimate of its basis limit in a vacuum, with ωB97M-V's solvation energy added: Hartree–Fock in quadruple zeta, MP2's correlation extrapolated from triple and quadruple zeta (both by PySCF), and Psi4's DLPNO-CCSD(T) less its local MP2 in triple zeta, with its normal cut-offs, but for a tight one on pairs and looser ones on triples. The bases are jun-cc-pV(n+d)Z for H, B to F and Al to Cl, cc-pwCVnZ for the d block, and aug-cc-pwCVnZ less its highest diffuse shell for the heavier p block, with core potentials from Cu on. The d block's outer cores and the heavier p block's d shells are correlated, and other cores are frozen. On 14 small reactions of ours, the local approximation was 0.014 eV (0.6% of their mean size) from canonical CCSD(T) on average, and at most 0.04 eV (3%), and bound every complex a little too weakly.", "charges_and_bond_orders": "Charges, Wiberg's bond orders (both in intrinsic atomic orbitals) and frontier levels are ωB97M-V's in SMD. Atoms are numbered by their lines in that point's own structure, and angles are in degrees.", "free_energies": "A free energy adds to each method's energy the zero-point and thermal terms of a rigid rotor and harmonic oscillator, with Grimme's free-rotor entropy for soft modes, at 1 mol/L. Each state is the lowest arrangement that was found for it, with no symmetry number or entropy of conformers, so values are for one bond. Changes of conformer and of hydrogen bonds, the moves of protons away from an intermediate's centre or within the reactants' and products' complexes, and a metal's uptake of water are all taken to be fast.", "barriers_and_rates": "The barrier is the largest rise in free energy along the path, from the separate reactants, their complex, or any intermediate that is reached before that rise's top. B3LYP-D4, with estimated thermal terms, judges which minima off the path are so reached. But where such a minimum seemed deep enough to raise the barrier, and its way in lay within about 30 kJ/mol of that top, ωB97M-V at 25 °C settles it for all methods. Every method's barrier is along the path that is lowest by ωB97M-V, which needn't be its own lowest. Rates are Eyring's, with no tunnelling or recrossing. The continuum is that of pure water at 25 °C at every temperature, which is a rough stand-in for a hot or concentrated bath, and its own entropy is counted in the energy. Bringing molecules together costs a gas's entropy here, so a barrier from the separate reactants probably grows too fast with temperature, by roughly 15 kJ/mol in 100 K, and these rates give no reliable activation energy."}, "known_errors": "These calculations missed their check against measurements, in every method. On 31 measured rates of molecules in water, ωB97M-V's barriers are 13 kJ/mol (17%) off on average, which is over a hundredfold in rate. It orders 49 of 53 clearly different pairs of molecules' rates rightly, but its differences are about as far off as the measured ones are large. Against 19 etch rates of Si, Ge and their compounds, each taken as one site's barrier, it's 27 kJ/mol (30%) off, and orders only 16 of 21 clear pairs rightly, so it doesn't predict selectivities. Its 22 activation energies are 30 kJ/mol (51%) too low on average. No molecule tested an oxidation, fluoride's attack on Si, or any bond of Si or Ge but Si–O, and nothing tested HfO₂, ZrO₂, a low-k film or any III–V compound but AlN. For metals, ωB97M-V's barriers are 15 kJ/mol (29%) too low on average for eight exchanges on dissolved Al and Ga. Against nine etch rates of metals' oxides they are 44 (54%) too low, and order only 8 of 14 clear pairs rightly. In our own tests, three new searches in place of the one, with an earlier and less thorough way of following them up, moved 102 barriers by 4 kJ/mol (6%) on average, 13 of them by over 10, and by at most 26. Converging and vibrating the structures again in a triple-zeta basis on every atom moved 21 smaller cases' barriers by 1.2 kJ/mol (1.4%) on average, and by at most 4. The forces leave out the grid's response. Adding it, on a finer grid, moved 34 structures' free energies by 0.3 kJ/mol on average (0.4% of a typical barrier), and by at most 3.", "separate_reactants": {"about": "The zero of every level is the cluster alone at 1 mol/L, and the etchant together with its waters at 1 mol/L, each in the continuum. The cluster's form has NH₂(Sc)(Sc) and OH(Sc) in place of the named form's NH(Sc)(Sc) and OH₂(Sc), since none was found that is clearly lower by ωB97M-V. Its metal has taken up no more water there, so the other levels include any that it then binds.", "cluster": {"centre": "Sc6", "centre's_charge": 1.23, "centre's_neighbours": [{"atoms": "Sc6–N5", "group": "NH₂(Sc), which leaves", "length_ang": 2.129, "bond_order": 0.54, "charge": -1.03, "hydrogen_bonds_accepted": 0}, {"atoms": "Sc6–O7", "group": "OH", "length_ang": 1.949, "bond_order": 0.73, "charge": -0.84, "hydrogen_bonds_accepted": 1, "angle_from_the_leaving_atom": 103}, {"atoms": "Sc6–Cl8", "group": "Cl", "length_ang": 2.387, "bond_order": 0.82, "charge": -0.51, "hydrogen_bonds_accepted": 0, "angle_from_the_leaving_atom": 111}, {"atoms": "Sc6–Cl9", "group": "Cl", "length_ang": 2.381, "bond_order": 0.82, "charge": -0.51, "hydrogen_bonds_accepted": 0, "angle_from_the_leaving_atom": 106}], "highest_filled_eV": -10.532, "lowest_empty_eV": 0.423}, "etchant_with_its_waters": {"molecules": "H₃PO₄ + 3 H₂O", "highest_filled_eV": -11.023, "imaginary_modes_counted_as_real_per_cm": ["14i"]}}, "mechanism": "binding first: the metal takes a new group, beside its waters or in place of one, and the bond breaks afterwards", "lowest_path_found": [{"point": "the reactants' complex", "molecules": "Sc₂H₁₄NO₇Cl₂⁺ + H₂PO₄⁻", "free_energy_at_25_C_kJ_per_mol": {"ωB97M-V": -122.3, "PBE0-D3(BJ)": -109.6, "r²SCAN-D4": -117.3, "LC-ωPBE-D3(BJ)": -120.1, "ωB97M-V in C-PCM": -139.0}, "energy_without_thermal_terms_by_ωB97M-V_kJ_per_mol": -211.2, "centre": "Sc6", "centre's_charge": 1.18, "centre's_neighbours": [{"atoms": "Sc6–N5", "group": "NH₂(Sc), which leaves", "length_ang": 2.176, "bond_order": 0.5, "charge": -1.0, "hydrogen_bonds_accepted": 0}, {"atoms": "Sc6–O4", "group": "OH₂", "length_ang": 2.153, "bond_order": 0.37, "charge": -0.73, "hydrogen_bonds_accepted": 0, "angle_from_the_leaving_atom": 99}, {"atoms": "Sc6–O7", "group": "OH₂", "length_ang": 2.246, "bond_order": 0.31, "charge": -0.7, "hydrogen_bonds_accepted": 0, "angle_from_the_leaving_atom": 176}, {"atoms": "Sc6–Cl8", "group": "Cl", "length_ang": 2.442, "bond_order": 0.75, "charge": -0.54, "hydrogen_bonds_accepted": 0, "angle_from_the_leaving_atom": 97}, {"atoms": "Sc6–Cl9", "group": "Cl", "length_ang": 2.491, "bond_order": 0.65, "charge": -0.53, "hydrogen_bonds_accepted": 1, "angle_from_the_leaving_atom": 90}, {"atoms": "Sc6–O17", "group": "OH₂", "length_ang": 2.173, "bond_order": 0.35, "charge": -0.72, "hydrogen_bonds_accepted": 0, "angle_from_the_leaving_atom": 88}]}, {"point": "saddle 1", "what": "Between the two ends of its descents, Sc6–O14 forms.", "unstable_mode_per_cm": "68i", "that_mode_mostly_changes": ["Sc6–O14"], "free_energy_at_25_C_kJ_per_mol": {"ωB97M-V": -107.0, "PBE0-D3(BJ)": -94.4, "r²SCAN-D4": -104.1, "LC-ωPBE-D3(BJ)": -107.9, "ωB97M-V in C-PCM": -118.0}, "energy_without_thermal_terms_by_ωB97M-V_kJ_per_mol": -180.3, "centre": "Sc6", "centre's_charge": 1.19, "centre's_neighbours": [{"atoms": "Sc6–N5", "group": "NH₂(Sc), which leaves", "length_ang": 2.157, "bond_order": 0.49, "charge": -1.0, "hydrogen_bonds_accepted": 0}, {"atoms": "Sc6–O7", "group": "OH₂", "length_ang": 2.125, "bond_order": 0.42, "charge": -0.73, "hydrogen_bonds_accepted": 0, "angle_from_the_leaving_atom": 92}, {"atoms": "Sc6–Cl8", "group": "Cl", "length_ang": 2.405, "bond_order": 0.82, "charge": -0.51, "hydrogen_bonds_accepted": 0, "angle_from_the_leaving_atom": 114}, {"atoms": "Sc6–Cl9", "group": "Cl", "length_ang": 2.424, "bond_order": 0.75, "charge": -0.54, "hydrogen_bonds_accepted": 0, "angle_from_the_leaving_atom": 138}, {"atoms": "Sc6–O14", "group": "O(P)", "length_ang": 3.357, "bond_order": 0.06, "charge": -1.05, "hydrogen_bonds_accepted": 1, "angle_from_the_leaving_atom": 72}, {"atoms": "Sc6–O17", "group": "OH₂", "length_ang": 2.163, "bond_order": 0.38, "charge": -0.72, "hydrogen_bonds_accepted": 0, "angle_from_the_leaving_atom": 83}], "other_imaginary_modes_counted_as_real_per_cm": ["27i"]}, {"point": "intermediate 1", "what": "an intermediate with the bond whole, and a new group other than water on the metal", "molecules": "Sc₂H₁₆PNO₁₁Cl₂", "free_energy_at_25_C_kJ_per_mol": {"ωB97M-V": -162.2, "PBE0-D3(BJ)": -137.4, "r²SCAN-D4": -148.0, "LC-ωPBE-D3(BJ)": -157.4, "ωB97M-V in C-PCM": -184.5}, "energy_without_thermal_terms_by_ωB97M-V_kJ_per_mol": -249.8, "centre": "Sc6", "centre's_charge": 1.15, "centre's_neighbours": [{"atoms": "Sc6–N5", "group": "NH₂(Sc), which leaves", "length_ang": 2.226, "bond_order": 0.42, "charge": -0.99, "hydrogen_bonds_accepted": 0}, {"atoms": "Sc6–O7", "group": "OH₂", "length_ang": 2.172, "bond_order": 0.38, "charge": -0.72, "hydrogen_bonds_accepted": 0, "angle_from_the_leaving_atom": 96}, {"atoms": "Sc6–Cl8", "group": "Cl", "length_ang": 2.499, "bond_order": 0.66, "charge": -0.59, "hydrogen_bonds_accepted": 0, "angle_from_the_leaving_atom": 89}, {"atoms": "Sc6–Cl9", "group": "Cl", "length_ang": 2.503, "bond_order": 0.66, "charge": -0.59, "hydrogen_bonds_accepted": 0, "angle_from_the_leaving_atom": 168}, {"atoms": "Sc6–O14", "group": "O(P)", "length_ang": 2.093, "bond_order": 0.46, "charge": -0.96, "hydrogen_bonds_accepted": 1, "angle_from_the_leaving_atom": 85}, {"atoms": "Sc6–O17", "group": "OH₂", "length_ang": 2.177, "bond_order": 0.37, "charge": -0.71, "hydrogen_bonds_accepted": 0, "angle_from_the_leaving_atom": 85}]}, {"point": "held point 1", "what": "No lower saddle was found for this part, in which Sc6–N5 breaks. In its place this is the structure relaxed with N5–Sc6 held apart, from which DFT falls to the bonded side when it's let go.", "force_left_on_that_bond_eV_per_ang": 0.12, "free_energy_at_25_C_kJ_per_mol": {"ωB97M-V": -96.7, "PBE0-D3(BJ)": -76.2, "r²SCAN-D4": -92.4, "LC-ωPBE-D3(BJ)": -87.8, "ωB97M-V in C-PCM": -112.7}, "energy_without_thermal_terms_by_ωB97M-V_kJ_per_mol": -186.7, "centre": "Sc6", "centre's_charge": 1.17, "centre's_neighbours": [{"atoms": "Sc6–N5", "group": "NH₂(Sc), which leaves", "length_ang": 3.786, "bond_order": 0.03, "charge": -0.98, "hydrogen_bonds_accepted": 0}, {"atoms": "Sc6–O7", "group": "OH₂", "length_ang": 2.194, "bond_order": 0.35, "charge": -0.73, "hydrogen_bonds_accepted": 0, "angle_from_the_leaving_atom": 67}, {"atoms": "Sc6–Cl8", "group": "Cl", "length_ang": 2.397, "bond_order": 0.83, "charge": -0.51, "hydrogen_bonds_accepted": 0, "angle_from_the_leaving_atom": 176}, {"atoms": "Sc6–Cl9", "group": "Cl", "length_ang": 2.484, "bond_order": 0.65, "charge": -0.59, "hydrogen_bonds_accepted": 0, "angle_from_the_leaving_atom": 78}, {"atoms": "Sc6–O14", "group": "O(P)", "length_ang": 2.032, "bond_order": 0.55, "charge": -0.98, "hydrogen_bonds_accepted": 0, "angle_from_the_leaving_atom": 80}, {"atoms": "Sc6–O17", "group": "OH", "length_ang": 2.022, "bond_order": 0.58, "charge": -0.85, "hydrogen_bonds_accepted": 2, "angle_from_the_leaving_atom": 78}]}, {"point": "the products' complex", "molecules": "ScH₇PO₇Cl₂⁻ + ScH₉NO₄⁺", "free_energy_at_25_C_kJ_per_mol": {"ωB97M-V": -205.2, "PBE0-D3(BJ)": -190.4, "r²SCAN-D4": -202.6, "LC-ωPBE-D3(BJ)": -204.0, "ωB97M-V in C-PCM": -226.6}, "energy_without_thermal_terms_by_ωB97M-V_kJ_per_mol": -295.0, "centre": "Sc6", "centre's_charge": 1.15, "centre's_neighbours": [{"atoms": "Sc6–N5", "group": "NH₃(Sc), which leaves", "length_ang": 5.712, "bond_order": 0, "charge": -0.81, "hydrogen_bonds_accepted": 0}, {"atoms": "Sc6–O7", "group": "OH₂", "length_ang": 2.24, "bond_order": 0.3, "charge": -0.71, "hydrogen_bonds_accepted": 0}, {"atoms": "Sc6–Cl8", "group": "Cl", "length_ang": 2.451, "bond_order": 0.73, "charge": -0.55, "hydrogen_bonds_accepted": 0}, {"atoms": "Sc6–Cl9", "group": "Cl", "length_ang": 2.446, "bond_order": 0.74, "charge": -0.55, "hydrogen_bonds_accepted": 0}, {"atoms": "Sc6–O14", "group": "O(P)", "length_ang": 2.012, "bond_order": 0.61, "charge": -0.96, "hydrogen_bonds_accepted": 0}, {"atoms": "Sc6–O16", "group": "OH₂", "length_ang": 2.202, "bond_order": 0.32, "charge": -0.72, "hydrogen_bonds_accepted": 0}, {"atoms": "Sc6–O17", "group": "OH₂", "length_ang": 2.208, "bond_order": 0.32, "charge": -0.75, "hydrogen_bonds_accepted": 0}]}], "barrier": {"at_25_C_kJ_per_mol": {"ωB97M-V": 72.7, "PBE0-D3(BJ)": 73.3, "r²SCAN-D4": 67.6, "LC-ωPBE-D3(BJ)": 78.3, "ωB97M-V in C-PCM": 75.3}, "range_over_the_methods_kJ_per_mol": 10.7, "that_range_as_percent_of_ωB97M-V's_barrier": 15, "by_ωB97M-V_it_runs": "from intermediate 2, a side well that is reached more easily than that top, to held point 1", "its_parts_by_ωB97M-V_kJ_per_mol": {"energy_in_a_vacuum": 31.0, "the_continuum": 41.3, "zero_point_energy": -1.3, "thermal_enthalpy": -1.3, "minus_T_times_entropy": 2.9}, "the_same_rise_by_the_structures'_B3LYP-D4_kJ_per_mol": 68.3}, "rates": [{"celsius": 25, "barrier_by_ωB97M-V_kJ_per_mol": 72.7, "log10_of_the_rate_per_second_with_1_mol_per_L_of_etchant": {"ωB97M-V": 0.1, "PBE0-D3(BJ)": -0.1, "r²SCAN-D4": 0.9, "LC-ωPBE-D3(BJ)": -0.9, "ωB97M-V in C-PCM": -0.4}}, {"celsius": 80, "barrier_by_ωB97M-V_kJ_per_mol": 73.1, "log10_of_the_rate_per_second_with_1_mol_per_L_of_etchant": {"ωB97M-V": 2.1, "PBE0-D3(BJ)": 2.0, "r²SCAN-D4": 2.8, "LC-ωPBE-D3(BJ)": 1.2, "ωB97M-V in C-PCM": 1.7}}, {"celsius": 160, "barrier_by_ωB97M-V_kJ_per_mol": 73.7, "log10_of_the_rate_per_second_with_1_mol_per_L_of_etchant": {"ωB97M-V": 4.1, "PBE0-D3(BJ)": 4.0, "r²SCAN-D4": 4.7, "LC-ωPBE-D3(BJ)": 3.4, "ωB97M-V in C-PCM": 3.7}}], "another_path": {"mechanism": "binding first: the metal takes a new group, beside its waters or in place of one, and the bond breaks afterwards", "points": ["the reactants' complex", "saddle 1", "intermediate 1", {"point": "saddle 2", "what": "Between the two ends of its descents, Sc6–O13 forms.", "unstable_mode_per_cm": "89i", "that_mode_mostly_changes": ["Sc6–O13"], "free_energy_at_25_C_kJ_per_mol": {"ωB97M-V": -140.8, "PBE0-D3(BJ)": -125.4, "r²SCAN-D4": -135.0, "LC-ωPBE-D3(BJ)": -139.4, "ωB97M-V in C-PCM": -152.6}, "energy_without_thermal_terms_by_ωB97M-V_kJ_per_mol": -228.4, "centre": "Sc6", "centre's_charge": 1.15, "centre's_neighbours": [{"atoms": "Sc6–N5", "group": "NH₂(Sc), which leaves", "length_ang": 2.192, "bond_order": 0.45, "charge": -0.99, "hydrogen_bonds_accepted": 0}, {"atoms": "Sc6–O7", "group": "OH₂", "length_ang": 2.163, "bond_order": 0.37, "charge": -0.72, "hydrogen_bonds_accepted": 0, "angle_from_the_leaving_atom": 81}, {"atoms": "Sc6–Cl8", "group": "Cl", "length_ang": 2.51, "bond_order": 0.62, "charge": -0.56, "hydrogen_bonds_accepted": 1, "angle_from_the_leaving_atom": 161}, {"atoms": "Sc6–Cl9", "group": "Cl", "length_ang": 2.397, "bond_order": 0.83, "charge": -0.5, "hydrogen_bonds_accepted": 0, "angle_from_the_leaving_atom": 97}, {"atoms": "Sc6–O13", "group": "O(P)", "length_ang": 3.045, "bond_order": 0.07, "charge": -1.05, "hydrogen_bonds_accepted": 1, "angle_from_the_leaving_atom": 88}, {"atoms": "Sc6–O14", "group": "O(P)", "length_ang": 2.007, "bond_order": 0.61, "charge": -0.97, "hydrogen_bonds_accepted": 0, "angle_from_the_leaving_atom": 89}]}, {"point": "intermediate 2", "what": "an intermediate with the bond whole, and a new group other than water on the metal", "molecules": "Sc₂H₁₄PNO₁₀Cl₂ + H₂O", "free_energy_at_25_C_kJ_per_mol": {"ωB97M-V": -169.3, "PBE0-D3(BJ)": -149.6, "r²SCAN-D4": -160.0, "LC-ωPBE-D3(BJ)": -166.1, "ωB97M-V in C-PCM": -188.0}, "energy_without_thermal_terms_by_ωB97M-V_kJ_per_mol": -259.1, "centre": "Sc6", "centre's_charge": 1.13, "centre's_neighbours": [{"atoms": "Sc6–N5", "group": "NH₂(Sc), which leaves", "length_ang": 2.222, "bond_order": 0.43, "charge": -0.98, "hydrogen_bonds_accepted": 0}, {"atoms": "Sc6–O7", "group": "OH₂", "length_ang": 2.169, "bond_order": 0.37, "charge": -0.72, "hydrogen_bonds_accepted": 0, "angle_from_the_leaving_atom": 81}, {"atoms": "Sc6–Cl8", "group": "Cl", "length_ang": 2.534, "bond_order": 0.6, "charge": -0.56, "hydrogen_bonds_accepted": 1, "angle_from_the_leaving_atom": 166}, {"atoms": "Sc6–Cl9", "group": "Cl", "length_ang": 2.457, "bond_order": 0.72, "charge": -0.56, "hydrogen_bonds_accepted": 0, "angle_from_the_leaving_atom": 91}, {"atoms": "Sc6–O13", "group": "O(P)", "length_ang": 2.196, "bond_order": 0.35, "charge": -0.99, "hydrogen_bonds_accepted": 1, "angle_from_the_leaving_atom": 89}, {"atoms": "Sc6–O14", "group": "O(P)", "length_ang": 2.117, "bond_order": 0.48, "charge": -1.01, "hydrogen_bonds_accepted": 0, "angle_from_the_leaving_atom": 91}]}, {"point": "saddle 3", "what": "Between the two ends of its descents, Sc6–N5 breaks and H28 moves from O10 to N5.", "unstable_mode_per_cm": "158i", "that_mode_mostly_changes": ["N5–Sc6", "N5–H28"], "free_energy_at_25_C_kJ_per_mol": {"ωB97M-V": -95.7, "PBE0-D3(BJ)": -78.5, "r²SCAN-D4": -90.9, "LC-ωPBE-D3(BJ)": -88.9, "ωB97M-V in C-PCM": -108.6}, "energy_without_thermal_terms_by_ωB97M-V_kJ_per_mol": -184.1, "centre": "Sc6", "centre's_charge": 1.13, "centre's_neighbours": [{"atoms": "Sc6–N5", "group": "NH₂(Sc), which leaves", "length_ang": 2.996, "bond_order": 0.12, "charge": -1.02, "hydrogen_bonds_accepted": 1}, {"atoms": "Sc6–O7", "group": "OH₂", "length_ang": 2.128, "bond_order": 0.4, "charge": -0.74, "hydrogen_bonds_accepted": 0, "angle_from_the_leaving_atom": 84}, {"atoms": "Sc6–Cl8", "group": "Cl", "length_ang": 2.429, "bond_order": 0.74, "charge": -0.53, "hydrogen_bonds_accepted": 0, "angle_from_the_leaving_atom": 78}, {"atoms": "Sc6–Cl9", "group": "Cl", "length_ang": 2.395, "bond_order": 0.84, "charge": -0.49, "hydrogen_bonds_accepted": 0, "angle_from_the_leaving_atom": 179}, {"atoms": "Sc6–O13", "group": "O(P)", "length_ang": 2.09, "bond_order": 0.5, "charge": -1.0, "hydrogen_bonds_accepted": 0, "angle_from_the_leaving_atom": 82}, {"atoms": "Sc6–O14", "group": "O(P)", "length_ang": 2.143, "bond_order": 0.4, "charge": -0.99, "hydrogen_bonds_accepted": 1, "angle_from_the_leaving_atom": 79}], "other_changing_bonds": [{"atoms": "N5–H28", "length_ang": 1.828, "bond_order": 0.09}]}, "the products' complex"], "barrier_at_25_C_kJ_per_mol": {"ωB97M-V": 73.6, "PBE0-D3(BJ)": 71.1, "r²SCAN-D4": 69.1, "LC-ωPBE-D3(BJ)": 77.2, "ωB97M-V in C-PCM": 79.4}}, "net_reaction": {"about": "That bond's reaction with the neutral reagent, between separate molecules in the continuum with no explicit water, each at 1 mol/L but for water, which is pure. The form of [OH][Sc]([OH])(<-[OH2])[NH][Sc](<-[OH2])([Cl])[Cl] that is used has NH₂(Sc)(Sc) and OH(Sc) in place of the named form's NH(Sc)(Sc) and OH₂(Sc), since none was found that is clearly lower by ωB97M-V. The form of [NH2][Sc]([OH])([OH])<-[OH2] that is used has NH₃(Sc) and OH(Sc) in place of the named form's NH₂(Sc) and OH₂(Sc), since none was found that is clearly lower by ωB97M-V. Against eight measured equilibria, ωB97M-V's net reactions are 28 kJ/mol (109%) too favourable for the four in which HF replaces a borate's OH, and 6 (47%) off on average for the rest.", "smiles": "O=P(O)(O)O + [OH][Sc]([OH])(<-[OH2])[NH][Sc](<-[OH2])([Cl])[Cl] >> O=P(O)(O)[O][Sc](<-[OH2])([Cl])[Cl] + [NH2][Sc]([OH])([OH])<-[OH2]", "free_energy_at_25_C_kJ_per_mol": {"ωB97M-V": -75.1, "PBE0-D3(BJ)": -72.2, "r²SCAN-D4": -75.3, "LC-ωPBE-D3(BJ)": -74.7, "CCSD(T)": -76.6, "ωB97M-V in C-PCM": -72.0}, "energy_without_thermal_terms_by_ωB97M-V_kJ_per_mol": -78.3}, "starts_in_the_search": 10036, "doubts": ["Some of these results are doubtful; see the notes after them."], "series": ["MCl₂(H₂O)–NHM(OH)₂(H₂O), in which what changes is the element M", "ScCl₂(H₂O)–NHSc(OH)₂(H₂O) with each etchant"], "structures_ang": {"the separate cluster": ["O -0.447 -0.907 1.750", "Sc -0.114 -1.433 -0.293", "O -1.420 -2.683 -0.954", "O 1.736 -1.859 -0.583", "N -0.425 0.530 -1.182", "Sc 0.366 2.168 -0.075", "O 0.136 1.602 1.776", "Cl -0.816 4.180 -0.576", "Cl 2.656 2.326 -0.706", "H -1.290 -1.116 2.184", "H -1.351 -3.547 -1.381", "H -0.036 0.534 -2.133", "H 2.232 -2.561 -1.023", "H -1.438 0.659 -1.299", "H 0.461 2.026 2.584", "H -0.251 0.081 1.909"], "the reactants' complex": ["O 2.287 -2.556 -2.269", "Sc 0.983 -1.481 -1.324", "O -0.509 -0.316 -2.054", "O -1.697 0.247 0.276", "N 0.948 -1.607 0.848", "Sc -0.737 -0.751 1.925", "O -2.449 0.257 2.973", "Cl 0.010 -1.340 4.174", "Cl -2.076 -2.795 1.441", "O -1.407 2.882 -0.146", "P -0.097 2.931 -0.876", "O 0.166 4.464 -1.257", "O -0.177 2.226 -2.293", "O 1.088 2.367 -0.107", "O 2.230 0.283 -1.179", "O -0.470 -3.161 -1.253", "O 0.409 1.088 2.082", "H 2.455 -2.730 -3.205", "H -0.303 1.206 -2.240", "H -1.372 -0.030 -0.628", "H 1.029 4.635 -1.672", "H 1.793 -1.153 1.209", "H -3.266 0.460 2.490", "H -2.713 0.025 3.877", "H 1.139 1.151 2.717", "H -1.681 1.244 0.243", "H 0.688 1.596 1.259", "H 1.845 1.114 -0.757", "H 3.150 0.206 -0.882", "H -1.080 -3.146 -0.480", "H -0.101 -4.058 -1.283", "H -1.114 -0.661 -2.727", "H 1.030 -2.593 1.118"], "saddle 1": ["O 1.893 -2.130 0.741", "Sc 1.007 -1.100 -0.688", "O 0.273 -0.164 -2.491", "O 2.894 -1.312 -1.895", "N -0.852 -0.878 0.451", "Sc -0.912 0.091 2.376", "O -2.594 1.261 1.815", "Cl -2.333 -1.019 3.968", "Cl 0.292 1.836 3.553", "O -2.750 2.179 -0.512", "P -1.376 2.621 -1.022", "O -1.479 4.217 -1.356", "O -0.997 2.023 -2.368", "O -0.313 2.445 0.059", "O 1.602 0.853 -0.078", "O 0.275 -2.954 -1.652", "O 0.699 -1.279 2.829", "H 2.668 -2.704 0.793", "H -0.254 0.722 -2.446", "H 3.086 -0.657 -2.586", "H -1.768 4.741 -0.591", "H -1.216 -1.828 0.593", "H -2.695 1.652 0.849", "H -3.479 1.072 2.159", "H 1.266 -1.674 2.076", "H 3.734 -1.475 -1.437", "H 1.264 -1.163 3.607", "H 0.821 1.545 -0.027", "H 2.101 0.925 0.750", "H 0.004 -2.969 -2.584", "H 0.743 -3.789 -1.490", "H -0.063 -0.668 -3.247", "H -1.544 -0.417 -0.148"], "intermediate 1": ["O 2.198 -1.725 0.695", "Sc 1.018 -1.159 -0.806", "O -0.045 -0.165 -2.449", "O 2.615 -1.467 -2.338", "N -0.751 -1.061 0.416", "Sc -0.870 0.457 2.040", "O -2.953 0.979 1.716", "Cl -1.792 -1.304 3.556", "Cl -0.495 2.187 3.809", "O -2.804 2.551 -0.293", "P -1.316 2.626 -0.576", "O -0.840 4.172 -0.452", "O -0.881 2.223 -1.965", "O -0.523 1.851 0.519", "O 1.725 0.883 -0.494", "O 0.362 -3.124 -1.520", "O 1.179 -0.136 2.473", "H 2.295 -2.639 0.997", "H -0.394 0.775 -2.270", "H 2.408 -1.452 -3.286", "H -1.120 4.592 0.378", "H -0.931 -1.965 0.862", "H -3.640 0.296 1.676", "H -3.052 1.589 0.908", "H 1.823 0.493 2.831", "H 3.298 -2.147 -2.219", "H 1.666 -0.775 1.854", "H 0.975 1.404 -0.086", "H 2.481 0.976 0.108", "H 0.960 -3.723 -1.995", "H -0.263 -3.681 -1.028", "H -0.763 -0.650 -2.884", "H -1.569 -0.882 -0.175"], "held point 1": ["O 0.187 -2.496 0.740", "Sc -1.410 -1.150 0.162", "O -2.495 0.546 -0.722", "O -2.504 -2.444 -1.340", "N -0.880 0.156 1.585", "Sc 2.741 0.532 0.545", "O 1.985 2.262 1.662", "Cl 5.036 0.922 -0.025", "Cl 2.952 -0.408 2.835", "O 0.289 3.303 -0.021", "P 0.646 2.502 -1.257", "O 1.161 3.510 -2.418", "O -0.497 1.755 -1.924", "O 1.831 1.552 -0.959", "O -0.063 -0.866 -1.533", "O -2.866 -2.206 1.405", "O 2.240 -1.256 -0.257", "H 1.086 -2.111 0.466", "H -3.165 0.338 -1.392", "H -2.329 -2.306 -2.285", "H 1.876 4.099 -2.124", "H -0.159 -0.007 2.290", "H 1.687 2.168 2.579", "H 1.275 2.761 1.145", "H 0.256 -2.766 1.669", "H -3.446 -2.667 -1.269", "H 2.929 -1.856 -0.578", "H 0.885 -0.993 -1.250", "H -0.133 0.079 -1.836", "H -3.213 -3.091 1.204", "H -2.846 -2.124 2.371", "H -1.828 1.153 -1.169", "H -1.229 1.107 1.703"], "the products' complex": ["O -0.513 0.022 4.163", "Sc 0.074 0.041 2.333", "O -0.968 -1.217 1.180", "O -0.972 1.861 1.780", "N 1.679 -1.559 2.684", "Sc -0.311 -0.703 -2.601", "O -1.492 -2.602 -2.721", "Cl 1.551 -1.585 -3.927", "Cl -1.745 0.069 -4.425", "O 1.453 2.724 -0.492", "P 0.317 2.390 -1.435", "O 0.298 3.466 -2.639", "O -1.052 2.393 -0.757", "O 0.552 1.068 -2.193", "O 1.732 1.078 1.448", "O 0.525 -1.816 -0.894", "O -1.838 -0.131 -1.113", "H -0.184 0.415 4.982", "H 0.024 -1.682 -0.032", "H -1.841 2.031 2.173", "H -1.030 2.115 0.800", "H 1.266 -2.387 3.124", "H -1.110 -3.422 -2.368", "H -1.963 -2.847 -3.533", "H -1.474 -1.954 1.551", "H 0.168 4.381 -2.338", "H -1.717 0.846 -0.959", "H 1.622 1.756 0.688", "H 2.596 0.659 1.322", "H 1.470 -1.733 -0.695", "H 2.440 -1.255 3.299", "H -1.670 -0.542 -0.221", "H 2.115 -1.880 1.815"], "saddle 2": ["O -2.193 0.407 -1.978", "Sc -0.912 -1.027 -1.431", "O 0.735 -2.337 -0.797", "O 0.635 0.405 -1.825", "N -1.277 -0.646 0.664", "Sc -0.643 1.212 1.639", "O -1.688 2.065 -0.052", "Cl 0.231 3.542 1.965", "Cl -2.219 1.143 3.444", "O 3.490 0.395 2.233", "P 2.183 -0.010 1.406", "O 2.328 -1.475 1.063", "O 2.031 0.925 0.212", "O 0.968 0.252 2.354", "O -0.580 -1.962 -3.425", "O 3.236 2.951 2.977", "O -2.398 -2.655 -1.294", "H -1.946 1.490 -0.854", "H 2.317 3.164 2.705", "H 1.227 0.616 -1.009", "H 0.348 1.257 -2.188", "H -0.933 -1.410 1.254", "H -3.142 0.231 -2.059", "H -3.124 -2.638 -0.650", "H 1.290 -2.736 -1.485", "H -1.522 2.966 -0.367", "H 1.370 -2.015 -0.070", "H 3.454 1.345 2.548", "H -0.177 -2.843 -3.493", "H -2.750 -3.077 -2.095", "H 3.242 3.065 3.940", "H -1.283 -1.936 -4.095", "H -2.298 -0.668 0.762"], "intermediate 2": ["O -2.161 0.501 -1.960", "Sc -0.997 -1.037 -1.430", "O 0.572 -2.420 -0.711", "O 0.697 0.222 -1.929", "N -1.300 -0.616 0.657", "Sc -0.464 1.223 1.584", "O -1.555 2.138 -0.052", "Cl 0.241 3.590 2.148", "Cl -2.154 1.145 3.365", "O 3.419 0.560 1.962", "P 2.022 -0.022 1.488", "O 2.280 -1.417 0.990", "O 1.385 0.932 0.435", "O 0.987 0.098 2.637", "O -0.708 -1.973 -3.440", "O 3.257 3.012 2.906", "O -2.561 -2.577 -1.365", "H -1.843 1.575 -0.852", "H 2.322 3.255 2.721", "H 1.082 0.546 -1.049", "H 0.496 1.016 -2.450", "H -0.999 -1.393 1.254", "H -3.120 0.395 -2.037", "H -2.634 -3.288 -2.022", "H 1.086 -2.872 -1.397", "H -1.394 3.043 -0.357", "H 1.245 -2.055 -0.049", "H 3.374 1.492 2.344", "H 0.048 -1.688 -3.978", "H -2.855 -2.951 -0.519", "H 3.334 3.033 3.873", "H -0.795 -2.929 -3.581", "H -2.310 -0.537 0.816"], "saddle 3": ["O -2.131 -1.010 -1.072", "Sc -0.136 -0.941 -1.088", "O -0.111 -0.911 -3.352", "O 0.143 -3.107 -1.432", "N 0.157 -1.146 0.975", "Sc -1.661 0.670 2.516", "O -2.952 0.399 0.846", "Cl -2.095 -1.470 3.580", "Cl -3.144 2.130 3.699", "O 1.783 1.086 1.555", "P 0.713 2.026 2.306", "O 1.369 3.313 2.646", "O 0.130 1.174 3.469", "O -0.534 2.081 1.362", "O -0.142 1.235 -1.117", "O 2.599 1.734 -1.005", "O 2.063 -0.843 -1.465", "H -2.659 -0.197 0.045", "H 3.373 2.285 -1.192", "H -0.107 -3.500 -2.284", "H -0.124 -3.741 -0.747", "H -0.600 -1.649 1.449", "H -2.666 -1.802 -1.220", "H 2.448 0.065 -1.347", "H 0.696 -0.652 -3.824", "H -3.391 1.177 0.468", "H -0.847 -0.494 -3.827", "H 1.292 0.247 1.308", "H -0.345 1.605 -0.209", "H 2.642 -1.458 -0.989", "H 2.498 1.697 -0.028", "H 0.735 1.613 -1.339", "H 1.002 -1.616 1.314"]}, "notes_on_the_results": {"doubts": ["The highest point of the climb is held point 1, and no saddle, so the barrier is only a rough one."]}, "run_times": ["search by a learned potential (OrbMol-v2) plus a model of solvation (33 atoms): 1,051 s on 32 vCPUs (Intel Xeon).", "convergence of saddles, with the descents to their ends, by B3LYP-D4 in C-PCM water, in PySCF, 4 runs (33 atoms): 1,618 to 3,308 s each on 16 vCPUs (AMD EPYC).", "relaxation of the lowest candidates by B3LYP-D4 in C-PCM water, in PySCF, 8 runs (33 atoms): 549 to 2,364 s each on 16 vCPUs (AMD EPYC, Intel Xeon).", "search by a learned potential (OrbMol-v2) plus a model of solvation, 14 runs (11 to 33 atoms): 44 to 2,218 s each on 16 vCPUs (AMD EPYC, Intel Xeon).", "vibrations by B3LYP-D4 in C-PCM water, in PySCF, 18 runs (33 atoms): 978 to 1,941 s each on 32 vCPUs (AMD EPYC, Intel Xeon).", "def2-TZVPD single points in PySCF, in four functionals in SMD water, and in ωB97M-V also in C-PCM and a vacuum, 13 runs (33 atoms): 929 to 1,537 s each on 16 vCPUs (AMD EPYC, Intel Xeon).", "relaxed scan of a bond by B3LYP-D4 in C-PCM water, in PySCF (33 atoms): 1,432 s on 16 vCPUs (Intel Xeon).", "relaxation of the lowest candidates by B3LYP-D4 in C-PCM water, in PySCF, 2 runs (13 to 16 atoms): 332 to 390 s each on 8 vCPUs (AMD EPYC).", "vibrations by B3LYP-D4 in C-PCM water, in PySCF, 4 runs (13 to 17 atoms): 210 to 499 s each on 16 vCPUs (AMD EPYC).", "relaxation of the lowest candidates by B3LYP-D4 in C-PCM water, in PySCF, 4 runs (8 to 17 atoms): 66 to 276 s each on 4 vCPUs (AMD EPYC, Intel Xeon).", "def2-TZVPD single points in PySCF, in four functionals in SMD water, and in ωB97M-V also in C-PCM and a vacuum, 6 runs (8 to 17 atoms): 177 to 586 s each on 4 vCPUs (AMD EPYC, Intel Xeon).", "search by a learned potential (OrbMol-v2) plus a model of solvation (8 atoms): 161 s on 4 vCPUs (AMD EPYC).", "vibrations by B3LYP-D4 in C-PCM water, in PySCF, 2 runs (8 to 11 atoms): 79 to 174 s each on 4 vCPUs (AMD EPYC)."]}